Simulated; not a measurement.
{"series": "Co adatoms on Cu(111), with a pseudomorphic cap beneath them", "what_changes": "the cap", "about": "These values are gathered from the members' own records, and the series may have further members that aren't given here. A pair of members is compared in the methods that have both. The methods disagree on it if two put it in opposite orders, each by more than any stated margin, and it's otherwise too close to tell if one is within that margin. Signs are counted likewise. A percentage is null where the mean size is within the margin. Agreement between methods doesn't show that they're right.", "quantities": [{"quantity": "barrier for hopping, in the easiest direction, in eV", "methods_and_checks": [{"for": ["none"], "about": "Plane-wave PAW in the DFT code. Sites and paths were searched on a learned potential that was corrected to each member's first method, and were converged in every semilocal one, while any hybrid's values are single points. A barrier for hopping is the highest saddle on the lowest route that was found from the adatom's lowest site to a copy of it, less that site's energy. On flat faces, mostly of metals, r²SCAN+rVV10's barriers have a median error of 26% against 87 measurements, which misses our mark of 20%."}, {"for": ["1 Co layer", "2 Co layers", "1 Ni layer", "2 Ni layers", "1 Zn layer", "2 Zn layers", "1 Rh layer", "2 Rh layers", "1 Pd layer", "1 Ir layer"], "about": "Plane-wave PAW in the DFT code. Sites and paths were searched on a learned potential that was corrected to each member's first method, and were converged in every semilocal one, while any hybrid's values are single points. A barrier for hopping is the highest saddle on the lowest route that was found from the adatom's lowest site to a copy of it, less that site's energy. On flat faces, mostly of metals, r²SCAN+rVV10's barriers have a median error of 26% against 87 measurements, which misses our mark of 20%. No strained, capped, alloyed or partly covered metal was among them."}], "members": [{"member": "none", "r²SCAN+rVV10": 0.037, "PBEsol": 0.05, "RPBE": 0.042}, {"member": "1 Co layer", "PBEsol": 0.127, "r²SCAN+rVV10": 0.081, "RPBE": 0.096}, {"member": "2 Co layers", "PBEsol": 0.163, "r²SCAN+rVV10": 0.071, "RPBE": 0.1}, {"member": "1 Ni layer", "PBEsol": 0.132, "RPBE": 0.111}, {"member": "2 Ni layers", "PBEsol": 0.134, "r²SCAN+rVV10": 0.076, "RPBE": 0.113}, {"member": "1 Zn layer", "r²SCAN+rVV10": 0.045, "PBEsol": 0.062, "RPBE": 0.037}, {"member": "2 Zn layers", "r²SCAN+rVV10": 0.038, "PBEsol": 0.17, "RPBE": 0.149}, {"member": "1 Rh layer", "note": "Its own record lists a doubt.", "PBEsol": 0.173, "r²SCAN+rVV10": 0.075, "RPBE": 0.196}, {"member": "2 Rh layers", "note": "Its own record lists a doubt. In r²SCAN+rVV10 and PBEsol its slab has a lower, reconstructed top layer, from which any adsorption energy counts.", "r²SCAN+rVV10": 0.181, "RPBE": 0.143}, {"member": "1 Pd layer", "note": "Its own record lists a doubt, and the adatom is only metastable on the surface. A rearranged structure has an adsorption energy of -3.61 eV in r²SCAN+rVV10.", "r²SCAN+rVV10": 0.186, "PBEsol": 0.258, "RPBE": 0.122}, {"member": "1 Ir layer", "note": "Its own record lists a doubt. In r²SCAN+rVV10 its slab has a lower, reconstructed top layer, from which any adsorption energy counts.", "r²SCAN+rVV10": 0.268, "PBEsol": 0.328, "RPBE": 0.26}], "agreement": {"margin": 0.02, "all methods": {"on_each_member's_sign": {"agree": 11, "disagree": 0}, "on_each_pair's_order": {"agree": 31, "disagree": 6, "too_close_to_tell": 17}}, "r²SCAN+rVV10 against RPBE": {"on_each_member's_sign": {"agree": 10, "disagree": 0}, "on_each_pair's_order": {"agree": 27, "disagree": 6, "too_close_to_tell": 12}, "mean_difference": -0.02, "mean_absolute_difference_as_percent_of_the_mean_size": 34.7, "mean_absolute_difference_in_changes_between_members_as_percent_of_their_mean_size": 87.6}, "PBEsol against RPBE": {"on_each_member's_sign": {"agree": 10, "disagree": 0}, "on_each_pair's_order": {"agree": 31, "disagree": 2, "too_close_to_tell": 12}, "mean_difference": 0.0371, "mean_absolute_difference_as_percent_of_the_mean_size": 34.0, "mean_absolute_difference_in_changes_between_members_as_percent_of_their_mean_size": 61.3}}}, {"quantity": "adsorption energy, in eV", "methods_and_checks": ["Plane-wave PAW in the DFT code. Sites and paths were searched on a learned potential that was corrected to each member's first method, and were converged in every semilocal one, while any hybrid's values are single points. An adsorption energy is from the clean slab and the free atom, and is negative where the atom binds. Against 26 measured adsorption energies of metal atoms, nearly all on metals, r²SCAN+rVV10's median error is 26% (0.53 eV; always guessing the measured median gives 15%), and it binds too strongly in 21. That misses our mark of 10%."], "members": [{"member": "none", "r²SCAN+rVV10": -3.142, "PBEsol": -3.315, "RPBE": -2.401}, {"member": "1 Co layer", "PBEsol": -5.055, "r²SCAN+rVV10": -4.406, "RPBE": -3.839}, {"member": "2 Co layers", "PBEsol": -4.599, "r²SCAN+rVV10": -4.015, "RPBE": -3.425}, {"member": "1 Ni layer", "PBEsol": -4.537, "r²SCAN+rVV10": -3.727, "RPBE": -3.288}, {"member": "2 Ni layers", "PBEsol": -4.471, "r²SCAN+rVV10": -3.632, "RPBE": -3.204}, {"member": "1 Zn layer", "r²SCAN+rVV10": -2.733, "PBEsol": -3.283, "RPBE": -2.268}, {"member": "2 Zn layers", "r²SCAN+rVV10": -2.474, "PBEsol": -2.97, "RPBE": -2.004}, {"member": "1 Ru layer", "note": "Its own record lists a doubt, and the adatom is only metastable on the surface. A rearranged structure has an adsorption energy of -5.79 eV in PBEsol. In PBEsol and r²SCAN+rVV10 its slab has a lower, reconstructed top layer, from which any adsorption energy counts.", "PBEsol": -5.308, "r²SCAN+rVV10": -4.625, "RPBE": -4.016}, {"member": "2 Ru layers", "note": "Its own record lists a doubt. In PBEsol, r²SCAN+rVV10 and RPBE its slab has a lower, reconstructed top layer, from which any adsorption energy counts.", "PBEsol": -4.808, "r²SCAN+rVV10": -4.178, "RPBE": -3.501}, {"member": "1 Rh layer", "note": "Its own record lists a doubt.", "PBEsol": -4.216, "r²SCAN+rVV10": -3.574, "RPBE": -3.133}, {"member": "2 Rh layers", "note": "Its own record lists a doubt. In r²SCAN+rVV10 and PBEsol its slab has a lower, reconstructed top layer, from which any adsorption energy counts.", "r²SCAN+rVV10": -4.222, "PBEsol": -4.764, "RPBE": -3.177}, {"member": "1 Pd layer", "note": "Its own record lists a doubt, and the adatom is only metastable on the surface. A rearranged structure has an adsorption energy of -3.61 eV in r²SCAN+rVV10.", "r²SCAN+rVV10": -3.438, "PBEsol": -3.641, "RPBE": -2.467}, {"member": "1 Ir layer", "note": "Its own record lists a doubt. In r²SCAN+rVV10 its slab has a lower, reconstructed top layer, from which any adsorption energy counts.", "r²SCAN+rVV10": -3.999, "PBEsol": -4.603, "RPBE": -3.405}], "agreement": {"margin": 0.02, "all methods": {"on_each_member's_sign": {"agree": 13, "disagree": 0}, "on_each_pair's_order": {"agree": 72, "disagree": 5, "too_close_to_tell": 1}}, "PBEsol against r²SCAN+rVV10": {"on_each_member's_sign": {"agree": 13, "disagree": 0}, "on_each_pair's_order": {"agree": 76, "disagree": 1, "too_close_to_tell": 1}, "mean_difference": -0.57, "mean_absolute_difference_as_percent_of_the_mean_size": 15.4, "mean_absolute_difference_in_changes_between_members_as_percent_of_their_mean_size": 28.7}, "RPBE against r²SCAN+rVV10": {"on_each_member's_sign": {"agree": 13, "disagree": 0}, "on_each_pair's_order": {"agree": 72, "disagree": 5, "too_close_to_tell": 1}, "mean_difference": 0.618, "mean_absolute_difference_as_percent_of_the_mean_size": 16.7, "mean_absolute_difference_in_changes_between_members_as_percent_of_their_mean_size": 29.3}}}, {"quantity": "barrier for exchange with a surface atom, in eV", "methods_and_checks": ["Plane-wave PAW in the DFT code. Sites and paths were searched on a learned potential that was corrected to each member's first method, and were converged in every semilocal one, while any hybrid's values are single points. In an exchange the adatom takes a surface atom's place, and that atom becomes the adatom. On flat faces, mostly of metals, r²SCAN+rVV10's barriers have a median error of 26% against 87 measurements, which misses our mark of 20%. No strained, capped, alloyed or partly covered metal was among them."], "members": [{"member": "2 Zn layers", "RPBE": 0.71}, {"member": "2 Ru layers", "note": "Its own record lists a doubt. In PBEsol, r²SCAN+rVV10 and RPBE its slab has a lower, reconstructed top layer, from which any adsorption energy counts.", "PBEsol": 1.391, "RPBE": 1.396}, {"member": "2 Rh layers", "note": "Its own record lists a doubt. In r²SCAN+rVV10 and PBEsol its slab has a lower, reconstructed top layer, from which any adsorption energy counts.", "r²SCAN+rVV10": 0.695}, {"member": "1 Pd layer", "note": "Its own record lists a doubt, and the adatom is only metastable on the surface. A rearranged structure has an adsorption energy of -3.61 eV in r²SCAN+rVV10.", "r²SCAN+rVV10": 0.694}]}]}